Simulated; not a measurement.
{"formula": "CaCu2O2", "space_group": "I4_1/amd", "property": "Seebeck coefficient against doping and temperature", "of": {"carriers": "holes"}, "method": {"name": "Boltzmann equation at a constant relaxation time, on r²SCAN's bands with spin–orbit coupling", "program": "The DFT code and BoltzTraP2 26.3.1", "known_error": "In our only tests with gaps over 1 eV in r²SCAN, on three oxides and TiCoSb, whose gaps reach 2.2 eV, it fell short of all 14 measured coefficients, typically by a third."}, "notes": ["BoltzTraP2 interpolated the bands from 78 k-points that symmetry leaves distinct, and misses further points near the edges by about 1 meV.", "Each mass is that of one parabolic band with as many holes and the same conductivity or Seebeck coefficient.", "The values without an axis are for grains of all orientations side by side.", "While one sign of carrier conducts, the coefficient depends on how the relaxation time changes with energy, and not on its length. The second set of values has scattering in proportion to the density of states, which in doped crystals missed measurements by more, nearly always falling short, and sometimes had the wrong sign.", "Doping only moves the Fermi level in the static crystal's bands, which is crude at 10²¹ per cm³. Phonon drag and polarons are left out, and whether the crystal can be so doped or so heated isn't calculated.", "The remaining notes are on the crystal's structure and ground state.", "r²SCAN binds monovalent Cu in oxides too weakly against divalent Cu and the metal, by about 0.1 eV for each Cu atom in our test against measurement. So it makes Cu₂O unstable against CuO and Cu, though the real one is stable.", "r²SCAN puts Cu's and Ag's filled d levels too high, so such a compound's gap is typically 0.8 to 1.5 eV too narrow, and can close."], "caution": "Some of these results are doubtful; see the notes after them.", "values": {"net_doping_per_cm3": [1e+18, 1e+19, 1e+20, 1e+21], "seebeck_coefficient_microvolt_per_K": {"300 K": [630, 433, 241, 87], "600 K": [738, 540, 343, 159], "900 K": [795, 598, 400, 206]}, "seebeck_coefficient_with_scattering_by_density_of_states_microvolt_per_K": {"300 K": [552, 355, 169, 17], "600 K": [668, 469, 273, 92], "900 K": [730, 557, 360, 176]}, "seebeck_coefficient_by_axis_microvolt_per_K": {"a": {"300 K": [629, 432, 240, 85], "600 K": [736, 538, 341, 158], "900 K": [793, 595, 398, 204]}, "c": {"300 K": [637, 439, 248, 99], "600 K": [747, 549, 352, 168], "900 K": [805, 608, 410, 217]}}, "conductivity_over_relaxation_time_1e18_per_ohm_m_s": {"300 K": [0.014, 0.14, 1.4, 9.6], "600 K": [0.0074, 0.073, 0.71, 5.6], "900 K": [0.0041, 0.041, 0.4, 3.5]}, "conductivity_over_relaxation_time_by_axis_1e18_per_ohm_m_s": {"a": {"300 K": [0.018, 0.18, 1.8, 12], "600 K": [0.0093, 0.093, 0.9, 7.0], "900 K": [0.0051, 0.051, 0.5, 4.3]}, "c": {"300 K": [0.0064, 0.064, 0.61, 4.6], "600 K": [0.0035, 0.035, 0.34, 2.8], "900 K": [0.002, 0.02, 0.2, 1.8]}}, "undoped_seebeck_coefficient_microvolt_per_K": {"900 K": -855}, "undoped_seebeck_coefficient_with_scattering_by_density_of_states_microvolt_per_K": {"900 K": -888}, "undoped_seebeck_coefficient_by_axis_microvolt_per_K": {"a": {"900 K": -844}, "c": {"900 K": -891}}, "undoped_conductivity_over_relaxation_time_1e18_per_ohm_m_s": {"900 K": 0.00033}, "undoped_conductivity_over_relaxation_time_by_axis_1e18_per_ohm_m_s": {"a": {"900 K": 0.00038}, "c": {"900 K": 0.00023}}, "undoped_carriers_of_each_sign_per_cm3": {"900 K": 3800000000000000.0}, "fermi_level_below_the_valence_band_top_eV": {"300 K": [-0.12, -0.06, 0.0, 0.09], "600 K": [-0.33, -0.21, -0.09, 0.04], "900 K": [-0.57, -0.39, -0.21, -0.03]}, "conductivity_mass_in_electron_masses": {"300 K": [2.0, 2.0, 2.0, 2.9], "600 K": [3.8, 3.8, 3.9, 5.0], "900 K": [6.9, 7.0, 7.1, 8.1]}, "seebeck_mass_in_electron_masses": {"300 K": [2.9, 2.9, 2.9, 3.1], "600 K": [3.3, 3.3, 3.3, 3.3], "900 K": [3.5, 3.5, 3.5, 3.4]}, "highest_power_factor_over_relaxation_time_1e10_W_per_m_K2_s": {"300 K": 9.5, "600 K": 15, "900 K": 15}, "doping_at_that_power_factor_per_cm3": {"300 K": 3e+20, "600 K": 7e+20, "900 K": 1e+21}, "seebeck_coefficient_at_that_power_factor_microvolt_per_K": {"300 K": 158, "600 K": 185, "900 K": 206}, "gap_of_these_bands_eV": 1.68}, "structure": {"origin_choice": 2, "cell": {"a": 5.247, "c": 9.484}, "sites": [["Ca", "4a", 0, 0.75, 0.125], ["Cu", "8d", 0, 0, 0.5], ["O", "8e", 0, 0.25, 0.1141]], "relaxed_in": "r²SCAN", "starting_structure": "a calculated one from the Materials Project"}, "ground_state": {"method": "r²SCAN", "program": "dft", "energy_above_hull_meV_per_atom": 71, "magnetic_order": "none"}, "notes_on_the_results": {"notes": ["The bands have a gap of 1.68 eV, against a gap of 1.70 eV without spin–orbit coupling.", "Within 0.3 eV of their top, the valence bands have maxima at Γ (one valley, shared by 2 bands) and at the zone-boundary point k = (0.5, 0.5, 0) (2 valleys, 0.27 eV lower). Here k is in the reciprocal axes of the conventional cell. Valleys with a barrier of under 15 meV between them count as one.", "At 900 K and light doping, the undoped crystal's own electrons and holes shrink the second set's values, which then hang on the gap.", "The undoped values hang on the gap, and the coefficient above all on the assumption that electrons and holes have the same relaxation time. At 900 K they hold only for a perfect crystal, since a real one's defects can outnumber so few carriers. At 900 K the coefficient can be tens of μV/K off, since the sums count no state over 18 kT from the Fermi level. At 300 and 600 K the gap is too wide for the sums to give them.", "The highest power factor is sought among the dopings of 10¹⁷ to 10²¹ per cm³ that give the coefficient the carriers' own sign, and leave the Fermi level within 0.5 eV of the gap. At 900 K it is still rising at one of those limits."]}, "run_times": {"this_property": ["r²SCAN+SOC single point with band energies, 3 runs (10 atoms, 75 k-points): from 10 s (bands at 20 k-points) to 12 s (bands at 38 k-points) on 16 vCPUs, summing to 33 s.", "BoltzTraP2, band interpolation and Boltzmann transport (10 atoms, 8 bands, 78 irreducible k-points): 6 s on 4 vCPUs (AMD EPYC).", "BoltzTraP2, band interpolation and search for valleys (10 atoms, 8 bands, 78 irreducible k-points): 3 s on 4 vCPUs (AMD EPYC).", "Together these used 9.4 vCPU-minutes."]}}